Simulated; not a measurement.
{"property": "adsorption energy", "adsorbate": "Zr(NEtMe)4", "adsorbate_name": "tetrakis(ethylmethylamido)zirconium", "adsorbate_formula": "C12H32N4Zr", "surface": "amorphous SiO₂ with 4.1 OH per nm²", "series": ["Adsorption of compounds of Zr on amorphous SiO₂ with 4.1 OH per nm², changing the ligands", "Adsorption of Zr(NEtMe)4 on hydroxylated amorphous oxides, changing the oxide", "Adsorption of Zr(NEtMe)4 on hydroxylated SiO₂, changing its form and face", "Adsorption of Zr(NEtMe)4 on the metals, nitrides and oxides that meet in selective deposition, changing the surface", "Adsorption of Zr(NEtMe)4 on amorphous SiO₂, changing how the surface is ended"], "definition": "The energy of the slab with one adsorbate, less those of the relaxed clean slab and the free adsorbate, so that a negative one means binding. It has no zero-point, thermal or spin–orbit term.", "method": "Plane-wave PAW DFT, with a dipole correction and Gaussian smearing of 0.01 eV, extrapolated to none. r²SCAN+rVV10 relaxed the slabs at a cutoff of 570 eV with the Γ point. rev-vdW-DF2, RPBE-D3, HSE06-D3 and ωB97M-V are self-consistent single points on those structures, at 510 eV (570 for ωB97M-V). D3 is the dftd3 library's, with zero damping for RPBE and Becke–Johnson damping for HSE06. The free adsorbate is in a box, at Γ, relaxed from a conformer that the learned potential OrbMol chose. The DFT code's cutoffs are the middle of a smooth edge, and its single points have its search for lower electronic states. The slab's runs have no spin, and that with the adsorbate was tested for a magnetic state.", "slab": "The slab was cut from a glass that the learned potential PET-MAD-S 1.6 quenched from the melt, and that r²SCAN+rVV10 relaxed to zero stress. Its lower part is held, and the cut bonds there are capped with H or OH. That potential chose which silanols to condense, and annealed the top, and r²SCAN+rVV10 then chose among several forms. Its cell has 60 O, 29 Si and 12 H, and one adsorbate on one side, which is 0.69 per nm².", "search": "The learned potential PET-MAD with D3 and another learned potential proposed poses from 240 starts and 48 further moves. DFT took a few steps in 11 trials, and went on to relax 5. The search was for the whole molecule, and didn't look for its reactions, whose products may lie much lower. Whichever whole structure was lowest was relaxed further, with a tolerance of 0.005 eV/Å. DFT also started from the structure that was found for Hf(NEtMe)4 on the same slab, with its metal replaced. Starts were put in contact, so a barrier may lie between the gas and a structure here.", "known_errors": "Against 14 measured energies of small molecules on hydroxylated silica, r²SCAN+rVV10 failed our check. It missed them by 0.51 eV on average (95% of their mean), mostly binding too strongly, and changes between like cases by 0.30 eV (326%). The other methods' errors in the energies were 83% in rev-vdW-DF2, 78% in RPBE-D3, 101% in HSE06-D3 and 93% in ωB97M-V. All but one of those cases set a powder against the best site of a small patch of glass, which has deep hollows and strained Si. They leave out additions across a Si–O bond, by a rule made after the first results. On quartz, the one crystal, r²SCAN+rVV10's error was 5%. None of those adsorbates had Zr. In 76 adsorptions of molecules on silicon and, less often, its oxide and nitride, mostly weak ones, the mean differences from our values corrected to CCSD(T) were 8% (0.05 eV) for r²SCAN+rVV10, 10% for rev-vdW-DF2, 12% for ωB97M-V, 15% for RPBE-D3 and 17% for HSE06-D3. In 70 random cases, two searches that were at least as thorough as this one differed by over 0.05 eV in five (by up to 1.2 eV, or about 50%), and in a sixth only one of them found a minimum with the molecule whole. So a lower structure is missed in a few per cent or more. In 25 cases, 1.3 to 2 times the area moved the energy by 0.02 eV on average (1%), and 0.19 at most. In 27 cases on nine crystalline faces, a slab half as thick again moved it by 0.01 eV on average (1%) and 0.08 at most, but on rutile TiO₂(110) the thickness moved it by up to 0.3 eV (12%). ", "notes": ["This is one patch of 1.5 nm² of one glass, whose sites differ from each other and from other patches'. It has strained small rings, and hollows about 5 Å deep.", "The energies here count from a higher, metastable form.", "Relaxed again without the slab, the molecule ended 0.01 eV below its first form in r²SCAN+rVV10, and the energies count from that lower one, which needn't be the lower in the other functionals."], "adsorption_energy_eV": {"r²SCAN+rVV10": -1.63, "rev-vdW-DF2": -1.4, "HSE06-D3": -1.64, "ωB97M-V": -1.79}, "lower_product_from_another_start": {"about": "So in r²SCAN+rVV10 the whole adsorbate is at best metastable. The barrier to this wasn't calculated and may be high, and other products may lie lower.", "binding": "It has become C12H34N4Zr (with H2 from the slab, bonded to the surface's O). Within the slab 2 O–H bonds opened.", "energy_from_the_same_zero_eV": {"r²SCAN+rVV10": -3.41, "rev-vdW-DF2": -3.18, "RPBE-D3": -3.31, "HSE06-D3": -3.44, "ωB97M-V": -3.52}}, "log10_of_the_desorption_rate_per_s": {"about": "Only an estimate, which takes the binding energy for the barrier. Its prefactor of 1e16 per second is assumed, and could be off by two or three powers of ten. Each 0.1 eV of error in the energy is about another, and r²SCAN+rVV10 mostly binds too strongly, so the true rate is probably higher, and may lie outside the range. A reaction may come first.", "150 °C": {"r²SCAN+rVV10": -3, "range_over_the_functionals": [-5, 0]}, "300 °C": {"r²SCAN+rVV10": 2, "range_over_the_functionals": [0, 4]}}, "in_r²SCAN+rVV10": {"geometry": {"about": "A bond here is a distance within 0.4 Å of the sum of two covalent radii, or 0.3 Å with H.", "binding": "Its Zr is bonded to 1 O of the surface; 1 of its N is bonded to 1 Si of the surface.", "bonds_to_the_surface": {"adsorbate Zr (which had bonds to 4 N) to surface O (which had bonds to 2 Si)": {"ang": [2.28], "bond_index_ICOBI": [0.3]}, "adsorbate N (which had bonds to 2 C and 1 Zr) to surface Si (which had bonds to 4 O)": {"ang": [1.86], "bond_index_ICOBI": [0.62]}}, "height_of_its_lowest_C_over_the_outermost_O_ang": -0.74, "its_most_changed_bonds_free_and_adsorbed_ang": {"Zr–N": [[2.053, 2.334], [2.072, 2.049], [2.056, 2.078], [2.061, 2.049]], "C–N": [[1.444, 1.495], [1.451, 1.484], [1.448, 1.455], [1.45, 1.456]], "C–H": [[1.102, 1.09], [1.1, 1.089], [1.103, 1.094], [1.1, 1.092]]}, "angles_free_and_adsorbed_deg": {"at its bonded N": [[107.0, 112.4, 140.6], [105.4, 110.6, 112.3]]}, "largest_move_in_the_slab_but_for_H_ang": {"O": 1.08}, "shortest_distance_to_its_periodic_images_ang": 3.27}, "parts_of_the_energy_eV": {"straining_the_slab": 2.83, "straining_the_adsorbate": 1.14, "between_its_periodic_images_without_the_slab": -0.03, "joining_the_two_in_those_shapes": -5.57}, "rVV10's_term_within_the_whole_eV": -0.95, "bader_charges_e": {"net_on_the_adsorbate's_atoms": 0.08, "at_its_closest_bonds_before_and_after": {"adsorbate Zr (which had bonds to 4 N)": [2.35, 2.39], "surface O (which had bonds to 2 Si)": [-1.67, -1.64], "adsorbate N (which had bonds to 2 C and 1 Zr)": [-1.26, -1.43], "surface Si (which had bonds to 4 O)": [3.35, 3.32]}}, "dipole_of_the_free_adsorbate_debye": 0.31, "shift_of_the_vacuum_level_on_adsorption_eV": -0.66, "other_relaxed_structures": [{"binding": "No atom of it is within bonding distance of the surface. It accepts 2 hydrogen bonds.", "energy_from_the_same_zero_eV": -1.5}, {"binding": "Its Zr is bonded to 1 O of the surface.", "closest_bonds": ["adsorbate Zr (which had bonds to 4 N) to surface O (which had bonds to 1 H and 1 Si), 2.63 Å"], "energy_from_the_same_zero_eV": -1.03}], "structure": {"about": "In Å, from the slab's nearest atom, with z along the outward normal.", "cell_ang": [[12.048, 0.0, 0.0], [-0.184, 12.041, 0.0], [0.0, 0.0, 35.0]], "adsorbate": ["Zr -0.25 -2.08 2.54", "C 0.71 -5.95 0.68", "C 0.54 -5.16 1.97", "N 0.76 -3.73 1.83", "C 2.08 -3.42 1.32", "H 0.01 -5.60 -0.08", "H 1.72 -5.85 0.27", "H 0.52 -7.00 0.85", "H 1.25 -5.56 2.72", "H -0.46 -5.33 2.36", "H 2.30 -2.36 1.41", "H 2.86 -3.96 1.89", "H 2.20 -3.67 0.26", "C -2.96 -4.83 3.48", "C -2.10 -3.69 4.02", "N -2.14 -2.48 3.21", "C -3.41 -1.79 3.28", "H -2.72 -4.99 2.42", "H -4.02 -4.60 3.53", "H -2.79 -5.75 4.04", "H -2.39 -3.47 5.06", "H -1.05 -4.03 4.08", "H -4.26 -2.45 3.07", "H -3.46 -0.98 2.55", "H -3.58 -1.36 4.28", "C 1.99 -3.54 5.56", "C 1.98 -2.26 4.73", "N 0.65 -1.79 4.39", "C 0.00 -1.14 5.51", "H 1.51 -4.35 5.00", "H 1.46 -3.42 6.50", "H 3.01 -3.85 5.79", "H 2.53 -1.47 5.27", "H 2.55 -2.44 3.81", "H -1.01 -0.82 5.23", "H 0.55 -0.24 5.84", "H -0.11 -1.79 6.38", "C -1.49 1.11 2.70", "C 0.02 1.09 2.58", "N 0.58 -0.04 1.77", "C 2.05 0.07 1.91", "H -1.78 2.00 3.26", "H -1.87 0.25 3.24", "H -2.00 1.16 1.73", "H 0.47 1.02 3.57", "H 0.37 2.03 2.13", "H 2.37 1.11 1.88", "H 2.56 -0.46 1.11", "H 2.35 -0.36 2.87"], "nearest_atoms_of_the_slab": ["Si 0.00 0.00 0.00", "H -2.31 -6.94 1.77", "O -1.21 -1.20 0.67", "H -1.96 -4.29 -0.25", "O 3.48 2.20 0.08", "O 1.03 1.30 -0.30", "H -4.15 -3.71 0.77", "O -5.05 -3.33 0.80", "O -2.01 -7.54 1.09", "O -2.42 -3.60 0.23", "O -1.25 0.80 -0.83", "O 0.71 -6.49 -2.59", "O -3.64 -1.32 -0.17", "O 0.75 -1.25 -0.86", "O 0.57 -3.76 -2.13", "O -2.39 -6.50 -1.35", "H -5.88 -4.69 1.31", "Si 2.28 1.96 -0.98", "Si 0.17 -5.03 -3.11", "O -6.08 -5.64 1.41", "O -2.82 2.93 -0.88", "Si -2.21 -2.04 -0.29", "Si -5.12 -2.00 -0.13", "O 2.09 -8.62 -1.60", "H 5.81 -0.09 0.30", "O 5.83 -1.03 0.54", "O 2.88 0.90 -2.05", "Si 0.08 -2.18 -2.01"]}}, "orbital_levels_from_the_vacuum_eV": {"about": "A thin slab's edges differ from a thick crystal's, and may be those of either face. An empty level within 1.2 eV of the vacuum is left out.", "r²SCAN+rVV10": {"clean_slab_over_the_whole_zone": {"highest_filled": -8.15, "lowest_empty": -1.94}, "free_adsorbate": {"highest_filled": -4.56}, "with_the_adsorbate_on_the_mesh": {"highest_filled": -4.64, "lowest_empty": -1.27, "shares_of_those_on_the_adsorbate": [0.99, 0.11]}}, "HSE06": {"clean_slab_over_the_whole_zone": {"highest_filled": -9.09, "lowest_empty": -1.75}, "free_adsorbate": {"highest_filled": -5.19}, "with_the_adsorbate_on_the_mesh": {"highest_filled": -5.24, "shares_of_those_on_the_adsorbate": [0.99]}}}, "runs_below": "They are those on the slab with its adsorbate, and any that ran out of memory. The references' had like inputs, and are left out with their warnings. The first steps were stopped after six on purpose, which the DFT code can call a failure.", "run_times": ["relaxations with a learned potential, and not DFT (150 atoms): 34 s on one shared H100.", "search for poses with the learned potential PET-MAD-S 1.6.0 and D3 (150 atoms): 2,642 s on 16 vCPUs (AMD EPYC).", "r²SCAN+rVV10 first steps from several poses in the DFT code, 3 runs (150 atoms): 261 to 692 s each on 8 vCPUs (AMD EPYC, Intel Xeon).", "r²SCAN+rVV10 relaxation, 6 runs (150 atoms): 200 to 2,171 s each on 8 vCPUs (AMD EPYC, AMD EPYC 9755, Intel Xeon).", "run in the DFT code that needed more memory, 6 runs: 165 to 921 s each on 8 vCPUs (AMD EPYC, AMD EPYC 9755).", "r²SCAN+rVV10 single point, 4 runs (150 atoms): 68 to 233 s each on 16 vCPUs (AMD EPYC, AMD EPYC 9755, Intel Xeon 6975P-C).", "rev-vdW-DF2 and RPBE single points, 2 runs (150 atoms): 85 to 117 s each on 8 vCPUs (AMD EPYC, AMD EPYC 9755).", "HSE06 single point (150 atoms): 648 s on 8 vCPUs (AMD EPYC 9755).", "ωB97M-V single point (150 atoms): 1,080 s on 16 vCPUs (AMD EPYC 9755).", "HSE06 single point (150 atoms): 17 s on one H200.", "ωB97M-V single point (150 atoms): 27 s on one H200."]}